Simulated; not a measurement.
{"formula": "RhSnSbO6", "space_group": "P4_2nm", "property": "effective masses", "method": {"name": "r²SCAN without spin–orbit coupling or phonons, as the bare bands' conductivity masses, averaged over each edge's carriers at 300 K", "program": "The DFT code and BoltzTraP2 26.3.1"}, "notes": ["A carrier's mass is the harmonic mean over directions.", "The distance to the next band is the least at one k-point, among the states within 0.1 eV of the edge.", "Values are capped at 50 mₑ. A heavier mass is only rough, and the interpolation's noise can make it far too light.", "The remaining notes are on the crystal's structure and ground state.", "In our tests on compounds of Rh, Ir, Pd, Pt or Au with oxygen or a halogen, the gap in r²SCAN was typically 30 to 50% narrower than HSE06's, which may itself be too wide."], "caution": "Some of these results are doubtful; see the notes after them.", "values": {"electron_mass_mₑ": 0.46, "electron_masses_by_direction_mₑ": {"in the ab plane": 0.43, "along c": 0.54}, "electron_density_of_states_mass_mₑ": 0.54, "effective_density_of_conduction_states_at_300_K_per_cm3": 9.9e+18, "conduction_bottom_at": "Γ", "distance_to_the_next_conduction_band_eV": 0.14, "hole_mass_mₑ": 7.7, "hole_masses_by_direction_mₑ": {"in the ab plane": 5.4, "along c": "over 50"}, "hole_density_of_states_mass_mₑ": 9.9, "effective_density_of_valence_states_at_300_K_per_cm3": 7.8e+20, "valence_top_at": "A", "distance_to_the_next_valence_band_eV": 0.0}, "structure": {"cell": {"a": 4.673, "c": 9.451}, "sites": [["Rh", "2a", 0, 0, 0], ["Sn", "2a", 0, 0, 0.3331], ["Sb", "2a", 0, 0, 0.6657], ["O", "4c", 0.1891, 0.1891, 0.8299], ["O", "4c", 0.193, 0.193, 0.5037], ["O", "4c", 0.1972, 0.1972, 0.1659]], "relaxed_in": "r²SCAN", "starting_structure": "a calculated one from the Alexandria database"}, "ground_state": {"method": "r²SCAN", "program": "dft", "energy_above_hull_meV_per_atom": 2, "magnetic_order": "none"}, "notes_on_the_results": {"notes": ["Holes, whose edge lies at A: 5.41 mₑ in the ab plane and 57 along c, with a harmonic mean of 7.74. Their density-of-states mass, with all bands and valleys, is 9.86 mₑ. At the edge's own wavevector, the next band lies 0.03 eV lower. Among the states within 0.1 eV of the edge, that vertical distance falls to zero.", "The gap of these bands, 1.30 eV, is well under HSE06's with spin–orbit coupling, 2.65, but HSE06 can overstate the gaps of such compounds, so either may be the nearer."], "on_the_method": {"known_error": "We have no test on bands as narrow as its holes', whose masses depend strongly on the functional, and whose real carriers often hop as small polarons."}}, "run_times": {"this_property": ["r²SCAN single point with band energies, 2 runs (18 atoms, 75 k-points): 20 s (bands at 23 k-points) and 37 s (bands at 40 k-points) on 4 vCPUs (AMD EPYC).", "r²SCAN single point with band energies, 4 runs (18 atoms, 75 k-points): from 14 s (bands at 133 k-points) to 31 s (bands at 320 k-points) on 16 vCPUs (AMD EPYC), summing to 90 s.", "BoltzTraP2, band interpolation and Boltzmann transport (18 atoms, 6 bands, 357 irreducible k-points): 14 s on 4 vCPUs (Intel Xeon).", "Together these used 29 vCPU-minutes."]}}